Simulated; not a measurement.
{"formula": "K4NiF6", "space_group": "R-3c", "property": "effective masses", "method": {"name": "r²SCAN+U without spin–orbit coupling or phonons, as the bare bands' conductivity masses, averaged over each edge's carriers at 300 K", "program": "The DFT code and BoltzTraP2 26.3.1"}, "notes": ["A carrier's mass is the harmonic mean over directions.", "The distance to the next band is the least at one k-point, among the states within 0.1 eV of the edge.", "A density-of-states mass is that of one band with both spins which would hold as many carriers.", "The moments are held in their order, which a real crystal may have lost at 300 K. Another order, even of nearly the same energy, can halve or double a heavy mass.", "Values are capped at 50 mₑ. A heavier mass is only rough, and the interpolation's noise can make it far too light.", "These masses can depend strongly on the U, and with the same U two codes differed by a quarter in one of our tests. Real carriers in such a crystal may hop as small polarons, which are left out.", "Coordinates of k are in the reciprocal axes of the conventional cell.", "The remaining notes are on the crystal's structure and ground state.", "In our tests on five chlorides and bromides, the gap in r²SCAN with a U was up to 1.5 eV too narrow. We have tested no fluoride, whose gap may be several eV too narrow.", "r²SCAN+U can choose the wrong magnetic order, or give one to a crystal that really has none."], "caution": "Some of these results are doubtful; see the notes after them.", "structure": {"cell": {"a": 9.967, "c": 12.504}, "sites": [["K", "6a", 0, 0, 0.25], ["K", "18e", 0.3664, 0, 0.25], ["Ni", "6b", 0, 0, 0], ["F", "36f", 0.0234, 0.177, 0.4058]], "relaxed_in": "r²SCAN+U (U = 2.4 eV on Ni)", "starting_structure": "a calculated one from the Alexandria database"}, "values": {"electron_mass_mₑ": "over 50", "electron_masses_by_direction_mₑ": {"in the ab plane": "over 50", "along c": "over 50"}, "electron_density_of_states_mass_mₑ": 24, "effective_density_of_conduction_states_at_300_K_per_cm3": 3e+21, "conduction_bottom_at": "Γ", "distance_to_the_next_conduction_band_of_its_spin_eV": 0.0, "distance_to_the_conduction_bottom_of_the_other_spin_eV": 0.22, "hole_mass_mₑ": 42, "hole_masses_by_direction_mₑ": {"in the ab plane": 42, "along c": 42}, "hole_density_of_states_mass_mₑ": 31, "effective_density_of_valence_states_at_300_K_per_cm3": 4.2e+21, "valence_top_at": "zone-boundary point k = (0, 0.5, 1)", "distance_to_the_next_valence_band_of_its_spin_eV": 0.0, "distance_to_the_valence_top_of_the_other_spin_eV": 0.0}, "ground_state": {"method": "r²SCAN+U", "program": "dft", "energy_above_hull_meV_per_atom": 11, "magnetic_order": "ferromagnetic", "kind_of_order_is_decided_in_this_method": false}, "notes_on_the_results": {"notes": ["Electrons, whose edge lies at Γ: 78 mₑ in the ab plane and 55 along c, with a harmonic mean of 69. Their density-of-states mass, that of one band with both spins which would hold as many carriers as all their valleys do, is 24.1 mₑ. Two bands of one spin meet at the edge, to within 5 meV. The other spin's edge lies about 0.22 eV higher.", "The valence band comes within 0.02 eV of its top at Γ too.", "HSE06 puts a band edge in another valley, so the masses may differ from these.", "HSE06 puts the conduction bottom in the other spin, so the electrons' masses may differ from these.", "A check of the slopes at some points suggests that the interpolation makes the electrons about 9% too heavy.", "A check of the slopes at some points suggests that the interpolation makes the holes about 8% too heavy.", "The remaining notes are on the crystal's structure and ground state.", "The magnetic order is undecided, since the lowest states are too close to rank with confidence."], "on_the_method": {"known_error": "We have no test on magnets or on bands as narrow as its electrons' and holes', whose masses depend strongly on the functional and the U, and whose real carriers often hop as small polarons."}}, "run_times": {"this_property": ["r²SCAN+U single point with band energies, 4 runs (22 atoms, 108 k-points, spin-polarised): from 23 s (bands at 26 k-points) to 1.8 min (bands at 320 k-points) on 16 vCPUs (Intel Xeon), summing to 4.2 min.", "BoltzTraP2, band interpolation and Boltzmann transport (22 atoms, 16 bands, 86 irreducible k-points): 4 s on 4 vCPUs (AMD EPYC).", "Together these used 67 vCPU-minutes."]}}